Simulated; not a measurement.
{"formula": "CdGeP2", "space_group": "I-42d", "property": "self-trapping of a carrier as a small polaron", "of": {"carrier": "hole"}, "method": {"name": "r²SCAN supercell at one k-point, searched from several distortions in PBEsol, with the carrier's self-interaction avoided by taking its energy from an orbital of the distorted, neutral cell and its forces from a run with a twentieth of it", "program": "VASP 6.6.1, with our DFT code for the permittivities", "known_error": "In 34 cases in oxides and halides, of which only three were free holes, it agreed with measurement on whether a carrier traps itself."}, "notes": ["The remaining notes are on the crystal's structure and ground state.", "The gap in r²SCAN is typically 20 to 30% too narrow, by our tests."], "caution": "Some of these results are doubtful; see the notes after them.", "values": {"trapping_energy_eV": 0.0}, "structure": {"cell": {"a": 5.76, "c": 10.828}, "sites": [["Cd", "4a", 0, 0, 0], ["Ge", "4b", 0, 0, 0.5], ["P", "8d", 0.2834, 0.25, 0.125]], "relaxed_in": "r²SCAN", "starting_structure": "a measured one from the Crystallography Open Database"}, "ground_state": {"method": "r²SCAN", "program": "our DFT code", "energy_above_hull_meV_per_atom": 0, "magnetic_order": "none"}, "notes_on_the_results": {"notes": ["The supercell has 48 atoms, and its images lie 10.6 Å apart. In that cell, at one mean-value k-point, away from Γ, VASP relaxed one starting distortion with PBEsol, in which it never bound the hole, and then that one with r²SCAN. In r²SCAN, at that k-point, the undistorted cell's highest filled orbital is 71% on P, 16% on Cd and 13% on Ge, counting only what lies within spheres about the atoms.", "No self-trapped hole was found. From the likeliest starting structure it spread too far to count as localised in both functionals, even when the forces that it exerts on the atoms were artificially increased. So the trapping energy is given as 0. A large polaron, wider than the cell, isn't ruled out.", "A starting distortion around a single atom was calculated for P, and for no other element. The valence-band top is mixed with Cd's 4d levels, which r²SCAN puts too high. That favours a free hole, so a hole that would trap itself may have been missed."]}, "run_times": {"this_property": ["Our DFT code, r²SCAN single point (8 atoms, 75 k-points): 7 s on 4 vCPUs (Intel Xeon).", "Our DFT code, r²SCAN DFPT Γ-point phonons, permittivity and Born charges with their ground state (8 atoms, 147 k-points, 256-point k-mesh for the field's response in a reduced basis): 2.2 min on 16 vCPUs (AMD EPYC).", "Our DFT code, r²SCAN DFPT permittivity and Born charges with their ground state (8 atoms, 600 k-points, 1,152-point non-uniform k-mesh for the field's response in a reduced basis): 15 min on 16 vCPUs (Intel Xeon).", "pydefect, finite-size charge corrections: 2 s on 4 vCPUs (Intel Xeon)."]}}